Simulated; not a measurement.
{"fragment": "CH2CHNCH2", "formula": "C3H5N", "face": "NiAl(100)", "about": "Part of a network of reactions for the thermal atomic layer deposition of NiAl on itself. The slab was cut from the crystal at rev-vdW-DF2's lattice (a = 2.881 Å), and is 8.6 Å thick, with its lowest 57% of atoms held and Al outermost. In rev-vdW-DF2 its surface energy is 26% above that of the lowest face that was tried, (110), at chemical potentials midway between those of the film's equilibria with its two neighbouring solids. In rev-vdW-DF2's tests of this slab with Cl, CO and an adatom, a finer k-mesh than the energies' moved an energy of adsorption by up to 0.02 eV (1.4%), a wider cell (where the site was the same) by 0.007 eV (0.4%), and more held layers by 0.03 eV (1.9%), where the percentages are of those energies' mean size.", "method": "Plane-wave PAW DFT. rev-vdW-DF2 made the structures and vibrations, from starts that learned potentials proposed, and r²SCAN+rVV10, optB88-vdW and RPBE are single points on those structures. optB88-vdW is close kin to rev-vdW-DF2, so their agreement shows little, and RPBE has no dispersion, so it binds large fragments too weakly. A star marks what is adsorbed. Each fragment is alone in its cell on a clean face, where a film that grows is crowded and rough. Energies are electronic, with no zero-point energy unless they say so. The slab is Al48Ni36, with its lowest 48 atoms held, in a cell of 1.00 nm² by 25 Å, with a dipole correction. Its k-mesh is 2×2 shifted for structures and 3×3 shifted for energies, which are extrapolated from a Gaussian smearing of 0.2 eV. Each energy had a search for lower electronic states. rev-vdW-DF2's also tested for a magnet, and the other methods have spin only where it found one. Free molecules and solids were relaxed in rev-vdW-DF2 too, in cells and meshes of their own, and each method has one cutoff for them and the slab. Atoms count as bonded within 1.22 times the sum of their covalent radii plus 0.1 Å, and hollows of different stacking aren't told apart. Wavenumbers are with the slab held still, so by the reduced mass the stretch of a bond to one of its atoms is too low, by up to about half where that atom is much the lighter.", "search": "The learned potential PET-MAD relaxed 112 starts, which were made by docking it at random sites. It then tried 64 changes to the lowest. Another learned potential relaxed 144 more starts. DFT relaxed 4 of the proposed structures.", "known_errors": ["Against 9 binding energies of H, O and small molecules on Ru, Rh and Ir, derived from measurements, the mean absolute error was 0.33 eV (29% of the mean size) in rev-vdW-DF2, 0.49 (43%) in r²SCAN+rVV10, 0.33 (29%) in optB88-vdW and 0.29 (25%) in RPBE. In rev-vdW-DF2, all of them were too strong. RPBE's error is mostly that of NH₃ and two alkanes, which it binds too weakly or not at all. In rev-vdW-DF2, 7 differences between them of over 0.2 eV (0.61 on average) were 25% off, and 100% had the right sign. So rev-vdW-DF2 missed our pass mark (0.2 eV and 25%, with differences under 50% off and 85% right in sign). Trends between faces are barely tested. No measured case had a halogen, a precursor or a large ligand, or was on Mo or a compound.", "A random 75 early fragments were searched again, about three times as hard and from another seed. In rev-vdW-DF2 that found a state over 0.1 eV lower (3% of a mean formation energy) in 6 of them, by at most 0.8 eV. The larger ones among them had had about 50 to 65 starts on PET-MAD, where later ones have 112."], "first_starts_that_became_something_else_on_PET-MAD": {"CH2CNCH2* + H*": 3, "cyclo[CH(CH2)CH2N]*": 1}, "adsorption_energy_eV": {"reaction": "CH2CHNCH2(g) → CH2CHNCH2*", "rev-vdW-DF2": -3.4, "r²SCAN+rVV10": -3.67, "optB88-vdW": -3.45, "RPBE": -2.4, "range": "1.27 eV, 39% of their mean size (0.27 eV without RPBE)", "signs": "agree"}, "formation_energy_eV": {"reaction": "3 CH4(g) + NH3(g) → CH2CHNCH2* + 5 H2(g)", "rev-vdW-DF2": 1.62, "r²SCAN+rVV10": 1.96, "optB88-vdW": 1.48, "RPBE": 2.92, "range": "1.44 eV, 72% of their mean size (0.48 eV without RPBE)", "signs": "agree"}, "desorption": {"about": "Whole, by detailed balance with an ideal gas, assuming that every collision sticks with no barrier, on 15 sites a nm². It may react sooner. The adsorbate's atoms vibrate harmonically on a rigid slab, with imaginary modes and those under 50 cm⁻¹ raised to that, which understates the entropy of what is loosely bound.", "°C": [200, 300, 400], "rev-vdW-DF2_zero_point_change_on_adsorbing_eV": 0.06, "free_energy_of_adsorption_at_10_Pa_eV": {"rev-vdW-DF2": [-1.94, -1.64, -1.35], "r²SCAN+rVV10": [-2.21, -1.91, -1.62], "optB88-vdW": [-1.99, -1.69, -1.4], "RPBE": [-0.94, -0.64, -0.35]}, "log10_rate_constant_per_s": {"rev-vdW-DF2": [-16.6, -10.4, -6.1], "r²SCAN+rVV10": [-19.5, -12.8, -8.2], "optB88-vdW": [-17.1, -10.9, -6.5], "RPBE": [-5.9, -1.6, 1.4], "range": [13.6, 11.2, 9.6], "range_without_RPBE": [2.9, 2.4, 2.1]}}, "in_rev-vdW-DF2": {"bonded": "C to 1 Al (×2); N to 1 Al", "bonds_to_the_slab_Å": {"C1–Al(s)": [2.09], "N6–Al(s)": [2.0], "C7–Al(s)": [2.05]}, "own_bonds_Å": {"C1–H2": 1.1, "C1–H3": 1.1, "C1–C4": 1.44, "C4–H5": 1.1, "C4–N6": 1.31, "N6–C7": 1.47, "C7–H8": 1.1, "C7–H9": 1.1}, "bader_charge_e": -1.62, "bader_charges_e": {"C1": -0.55, "H2": 0.02, "H3": 0.01, "C4": 0.56, "H5": 0.03, "N6": -1.39, "C7": -0.29, "H8": -0.01, "H9": -0.0}, "work_function_eV": {"clean": 4.22, "with_it": 3.87}, "largest_move_of_a_slab_atom_Å": 0.15, "wavenumbers_cm-1": "135 143 192 270 349 364 395 503 563 648 662 868 906 963 1031 1112 1130 1190 1346 1401 1402 1530 2924 2935 2968 2980 3045", "poses_and_their_eV_above_it_on_the_structures_mesh": [["C to 1 Al (×2); N to 1 Al", 0.0], ["C to 1 Al (×2); N to 1 Al", 0.22], ["C to 1 Al (×2); N to 1 Al", 0.26], ["C to 1 Al (×3); N to 1 Al", 0.3]], "structure_Å": "C1 0.00 0.00 2.13; H2 0.76 -0.47 2.76; H3 -0.92 -0.60 2.11; C4 -0.21 1.39 2.44; H5 0.51 1.89 3.10; N6 -1.11 2.17 1.87; C7 -0.91 3.62 2.00; H8 -1.86 4.11 2.26; H9 -0.16 3.83 2.79; Al(s) 0.50 0.05 0.10; Al(s) -1.93 1.71 0.11; Al(s) -0.35 4.12 0.10"}, "run_times": ["a search for a fragment's poses with the learned potential PET-MAD (93 atoms): 392 s on 16 vCPUs (Intel Xeon).", "relaxations with a learned potential, and not DFT (93 atoms): 26 s on one shared H100.", "rev-vdW-DF2 relaxation of a slab, 5 runs (84 to 93 atoms): 53 to 181 s each on 16 vCPUs (AMD EPYC, Intel Xeon).", "rev-vdW-DF2 single point on a slab, with a search for lower electronic states, 3 runs (84 to 93 atoms): 25 to 516 s each on 16 vCPUs (AMD EPYC, Intel Xeon).", "r²SCAN+rVV10 single point on a slab, with a search for lower electronic states, 2 runs (84 to 93 atoms): 125 to 214 s each on 16 vCPUs (AMD EPYC, Intel Xeon).", "optB88-vdW single point on a slab, with a search for lower electronic states, 2 runs (84 to 93 atoms): 37 to 108 s each on 16 vCPUs (AMD EPYC, Intel Xeon).", "RPBE single point on a slab, with a search for lower electronic states, 2 runs (84 to 93 atoms): 28 to 58 s each on 16 vCPUs (AMD EPYC, Intel Xeon).", "rev-vdW-DF2 force constants of an adsorbate by finite differences in the DFT code, 2 runs (93 atoms): 298 to 624 s each on 16 vCPUs (AMD EPYC)."]}